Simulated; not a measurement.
{"formula": "CaAgSbTe3", "space_group": "P2_1/m", "property": "point defect", "of": {"defect": "Dy on Ca's site"}, "method": {"name": "DD-RSH-CAM supercell at one k-point, with the atoms held where r²SCAN+rVV10 left them after a search in PBEsol, and corrected for its size, with the 4f electrons of Dy held in the core, as many as Dy³⁺ has", "program": "VASP 6.6.1, with our DFT code for the band gap and the permittivities, and pydefect 0.10.1 for the correction", "known_error": "This sort of defect wasn't checked systematically, but donors' levels deeper than 0.1 eV were 0.4 eV from measured ones on average, and anion vacancies' 0.2 eV; any level at which the 4f shell of Dy gains or loses an electron is missing, and so is any charge that needs one."}, "notes": ["Charges from +1 to −1 were calculated, in a supercell of 48 atoms whose images lie 11.6 Å apart. There, at one mean-value k-point, away from Γ, VASP relaxed eleven defect structures with PBEsol, and then, with r²SCAN+rVV10, the best at each charge that the defect held. A relaxation stops, often at its first step in the second functional, once it is predicted to gain under 4 meV more in the first or 8 meV in the second, and that gain is counted. One that runs out of steps may have up to 50 meV left. The size correction (after Kumagai and Oba) uses a static permittivity of 28 to 100 by axis.", "This Dy has its usual valence at a charge of +1, so at −1 the last electrons may be trapped on the host's atoms beside it. Only the nearest neighbours are listed, so longer bonds may be left out.", "The remaining notes are on the crystal's structure and ground state.", "r²SCAN+rVV10 puts Cu's and Ag's filled d levels too high, so such a compound's gap is typically 0.6 to 1.1 eV too narrow, and can close.", "With spin–orbit coupling a gap in r²SCAN+rVV10 is usually too narrow, so it needn't be nearer the real one than the gap without."], "values": {"host_band_gap_eV": 1.23, "stable_charges": [1, -1], "transition_levels": [{"charges": "+1/-1", "above_valence_band_eV": 0.93, "below_conduction_band_eV": 0.3}]}, "structure": {"cell": {"a": 8.771, "b": 4.334, "c": 9.632, "beta": 102}, "sites": [["Ag", "2e", 0.0758, 0.25, 0.0797], ["Ca", "2e", 0.1802, 0.25, 0.7575], ["Sb", "2e", 0.6698, 0.25, 0.6532], ["Te", "2e", 0.0972, 0.25, 0.3831], ["Te", "2e", 0.5792, 0.25, 0.3379], ["Te", "2e", 0.7372, 0.25, 0.9901]], "relaxed_in": "r²SCAN+rVV10", "starting_structure": "a calculated one from the Alexandria database"}, "ground_state": {"method": "r²SCAN+rVV10", "program": "our DFT code", "energy_above_hull_meV_per_atom": 73, "magnetic_order": "none"}, "notes_on_the_results": {"notes": ["VASP then ran DD-RSH-CAM on three of the defect's structures and on the perfect cell, with the atoms held. Those are the states that were stable in r²SCAN or might become so, and the hybrid hasn't tested any other charge. The valence-band top is the perfect cell's highest level, moved by r²SCAN's step from its k-point to the true top, and the gap of 1.2 eV is DD-RSH-CAM's by our DFT code. These values leave out spin–orbit coupling, which narrows the ground state's gap by 0.22 eV. DD-RSH-CAM's share of exact exchange falls from 100% at short range to 7% at long range, which is the inverse of the crystal's electronic permittivity, and is half way between at 0.4 Å.", "As the Fermi level rises through the gap, the defect's charge goes from +1 to −1. (+1/−1) lies 0.93 eV above the valence-band top and 0.30 eV below the conduction-band bottom. It takes more than one electron at once (negative U), and there the charge 0 lies 0.25 eV higher.", "Counting from the valence-band top, the study from r²SCAN+rVV10's energies, in HSE06's gap of 1.2 eV, has (+1/−1) at 1.02 eV. That puts (+1/−1) 0.20 eV below HSE06's conduction-band bottom.", "At a charge of +1, it has 7 Te at 3.14 to 3.39 Å and 3 Ag at 3.47 to 3.74 Å, where Ca had 7 Te at 3.22 to 3.53 Å and 3 Ag at 3.41 to 3.70 Å. At a charge of −1, it has 7 Te at 3.00 to 3.47 Å and 3 Ag at 3.39 to 3.70 Å, where Ca had 7 Te at 3.22 to 3.53 Å and 3 Ag at 3.41 to 3.70 Å, and 2 Sb atoms have moved 0.7 Å off their sites.", "The 4f electrons of Dy are held in the core, so any band edge, level or trapping that they would bring is left out. At a charge of −1 the extra electrons spread widely from each of the search's usual starting structures that settled in PBEsol, whose conduction band lies too low. So four distorted starting structures were relaxed again at a k-point where that band lies 0.11 eV higher. The lowest structure that kept those electrons localised was relaxed in r²SCAN+rVV10 at the usual k-point, and kept them there too."]}, "run_times": {"this_property": ["Our DFT code, r²SCAN DFPT permittivity and Born charges with their ground state (12 atoms, 72 k-points, 216-point k-mesh for the density and further k-points of its own for the field's response): 3.5 min on 16 vCPUs (AMD EPYC).", "Our DFT code, RPA@r²SCAN dielectric matrix at one q-point with its ground state (12 atoms, 2 k-points, 1,494 empty bands, 150 eV screening cutoff): 27 s on 16 vCPUs (AMD EPYC).", "Our DFT code, DD-RSH-CAM single point, 2 runs (12 atoms, 48 k-points): 3.8 to 4.2 min each on 16 vCPUs (Intel Xeon).", "Our DFT code, DD-RSH-CAM's screened stand-in single point with band energies (12 atoms, 48 k-points, bands at 4 k-points): 2.8 min on 16 vCPUs (AMD EPYC).", "Our DFT code, r²SCAN single point, 2 runs (12 atoms): 12 s (30 k-points) and 23 s (120 k-points) on 4 vCPUs (AMD EPYC).", "Our DFT code, r²SCAN single point with band energies (12 atoms, 72 k-points, bands at 92 k-points): 21 s on 16 vCPUs (AMD EPYC).", "Our DFT code, r²SCAN single point with band energies, 3 runs (12 atoms): from 26 s (72 k-points, bands at 21 k-points) to 33 s (70 k-points, bands at 4 k-points) on 4 vCPUs, summing to 88 s.", "Our DFT code, HSE06 single point with band energies (12 atoms, 48 k-points, bands at 4 k-points): 3.1 min on 16 vCPUs (AMD EPYC).", "Our DFT code, HSE06 single point (12 atoms, 48 k-points): 1.9 min on 16 vCPUs (AMD EPYC).", "Our DFT code, r²SCAN DFPT Γ-point phonons, permittivity and Born charges with their ground state (12 atoms, 72 k-points, 216-point k-mesh for the density and further k-points of its own for the field's response): 8.4 min on 16 vCPUs (Intel Xeon).", "pydefect, finite-size charge corrections, 16 runs: 2 to 3 s each on 4 vCPUs, summing to 40 s.", "Its runs, timed or not, include those on the perfect crystal, and the semilocal search for the defect's structures."]}}